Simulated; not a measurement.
{"formula": "KP4N7", "space_group": "Pnma", "property": "electric field gradients and quadrupole couplings", "method": {"name": "r²SCAN", "program": "dft", "known_error": "In our tests on 74 crystals, 83 quadrupole couplings of various elements lay typically 10% from the measured ones, and within 25% four times in five, though small ones can be far off."}, "notes": ["The gradients are for atoms at rest. Vzz is the tensor's principal value of largest size. A coupling is the size of eQVzz/h, for the isotope's tabulated quadrupole moment Q (Stone, IAEA, INDC(NDS)-0833, 2021). A site's number counts its element's sites in the structure's order.", "The remaining notes are on the crystal's structure and ground state.", "The gap in r²SCAN is typically 20 to 30% too narrow, by our tests."], "structure": {"cell": {"a": 9.86, "b": 12.261, "c": 4.674}, "sites": [["K", "4c", 0.1522, 0.25, 0.238], ["P", "8d", 0.0883, 0.6307, 0.212], ["P", "8d", 0.1564, 0.0005, 0.7193], ["N", "4c", 0.3664, 0.25, 0.797], ["N", "8d", 0.0617, 0.1035, 0.6807], ["N", "8d", 0.1118, 0.6065, 0.8795], ["N", "8d", 0.199, 0.5424, 0.3821]], "relaxed_in": "r²SCAN", "starting_structure": "a calculated one from the Materials Project"}, "values": {"sites": {"K": {"Vzz_1e21_V_per_m2": -1.72, "asymmetry": 0.15, "isotope": "39K", "quadrupole_coupling_size_MHz": 2.5, "highest_NQR_line_MHz": 1.26}, "P1": {"Vzz_1e21_V_per_m2": 5.54, "asymmetry": 0.27}, "P2": {"Vzz_1e21_V_per_m2": -5.31, "asymmetry": 0.77}, "N1": {"Vzz_1e21_V_per_m2": 6.34, "asymmetry": 0.56, "Vzz_axis": "along b", "isotope": "14N", "quadrupole_coupling_size_MHz": 3.13, "highest_NQR_line_MHz": 2.79}, "N2": {"Vzz_1e21_V_per_m2": 5.96, "asymmetry": 0.36, "Vzz_axis": "at 23° to its shortest bond (to P)", "isotope": "14N", "quadrupole_coupling_size_MHz": 2.95, "highest_NQR_line_MHz": 2.48}, "N3": {"Vzz_1e21_V_per_m2": 5.92, "asymmetry": 0.42, "Vzz_axis": "at 23° to its shortest bond (to P)", "isotope": "14N", "quadrupole_coupling_size_MHz": 2.92, "highest_NQR_line_MHz": 2.5}, "N4": {"Vzz_1e21_V_per_m2": -8.85, "asymmetry": 0.12, "Vzz_axis": "at 89° to its shortest bond (to P)", "isotope": "14N", "quadrupole_coupling_size_MHz": 4.37, "highest_NQR_line_MHz": 3.41}}}, "ground_state": {"method": "r²SCAN", "program": "dft", "energy_above_hull_meV_per_atom": 0, "magnetic_order": "none"}, "notes_on_the_results": {"notes": ["By Löwdin's projections, N1's p orbital along the axis of Vzz holds 1.29 electrons, and the two across it 1.65 each on average; N2's p orbital along the axis of Vzz holds 1.30 electrons, and the two across it 1.64 each on average; N4's p orbital along the axis of Vzz holds 1.77 electrons, and the two across it 1.36 each on average. These counts move charge from anions to cations, so they compare only between sites with like neighbours, and to about 0.03 electron. In our tests such counts followed large changes of a gradient, but not always those of about 10%."]}, "run_times": {"this_property": ["r²SCAN single point with electric field gradients (48 atoms, 72 k-points): 14 s on 16 vCPUs (AMD EPYC).", "r²SCAN single point (48 atoms, 72 k-points): 27 s on 16 vCPUs (AMD EPYC).", "Together these used 11 vCPU-minutes."]}}